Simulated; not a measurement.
{"title": "A matched pair for the selective deposition of Mo: MoOCl₄, with no inhibitor, on H-terminated Ge and on SiO₂", "precursor": "MoOCl₄ [tetrachlorooxomolybdenum]", "co-reactant": "H₂ [hydrogen]", "series": ["Selective deposition: MoOCl₄ [tetrachlorooxomolybdenum], with no inhibitor, on two surfaces. The first is each member in turn, and the second is amorphous SiO₂ with 4.1 OH per nm²", "Selective deposition: each precursor, with no inhibitor, on two surfaces. The first is Ge(100)-(2×1), with one H on each dimer atom, and the second is amorphous SiO₂ with 4.1 OH per nm²"], "method": "Plane-wave PAW DFT, on periodic slabs. Learned potentials quenched any glass and proposed the poses and paths, and r²SCAN+rVV10 refined the lowest, so it gives the structures, bond lengths and charges. The other functionals' energies are single points on those structures, with hybrids only where the slab has a gap. A lower pose or path may exist, and only a few sorts of first reaction were searched.", "known_errors": "Such calculations failed our test of whether they predict a measured selectivity. A kinetic rule, which we fixed beforehand, turned their energies into a call of growth on one surface, on the other, or with no selectivity. It was right for 22 of 50 published cases (44%), where always saying “no selectivity” is right for 25. Of the 25 selective cases it got 6 and had 3 backwards, and it called 9 of the other 25 selective. Where all the functionals agreed it was right for 19 of 38. On 24 further cases it got 11, as does that same guess. This tests the slabs, the energies and that rule together, and says nothing of any one energy's accuracy. The simpler comparisons of rates that are given here weren't tested themselves, and neither they nor the methods' agreement should be read as a forecast of whether or where a film grows. Each surface is one small, ideal patch, which is taken to stay as it is. A rate is that of the most reactive site that was found, however scarce, so a face with few such sites can seem as reactive as one with many. Steps, grain boundaries, dirt, later reactions, the precursor's decomposition in the gas and the growth of nuclei are left out, so a ratio of first steps' rates isn't a film's selectivity. This method's transition states missed our check against measurements: r²SCAN+rVV10 put 18 of 19, mostly of small molecules on silicon and metals, lower against the gas than experiments do, and was off by 0.38 eV on average (76% of their mean size, or 3.7 decades in a rate at 250 °C), and rev-vdW-DF2 by 0.30 eV (59%). A second check judged r²SCAN+rVV10's mean errors by pass marks that we fixed beforehand. Its measurements are mostly of small molecules, and its desorptions mostly of weakly bound ones, near 200 K. The 55 free-energy barriers to desorption from metals were 22% off, mostly too high, which passes, but is no better than guessing one value for all (rev-vdW-DF2 was 30% off, mostly too low, and misses). Without Au and Ag r²SCAN+rVV10's error is 32%, which would miss. The 31 on bare oxides and graphite were 18% off, which passes (rev-vdW-DF2 was 29% off, and misses). The 20 prefactors of desorption were 1.5 decades off, mostly too high, which only just passes, but is no better than guessing one value for all. The 16 free-energy barriers to a first reaction on metals were 26% off, mostly too low, which misses (rev-vdW-DF2 was 26% off, mostly too low, and misses). The 14 free-energy barriers to a layer's decomposition on metals were 51% off, mostly too high, which misses, and is no better than guessing one value for all (rev-vdW-DF2 was 50% off, and misses). The worst was four times too high, in a perfect layer that left its fragments no free site, and 3 more layers gave no value. The 10 chances that a precursor reacts at a collision were 4.2 decades off, too high in 8, which misses, and is no better than guessing one value for all (rev-vdW-DF2 was 4.0 decades off, too high in 8, and misses). About half of those references are our estimates from the dose that saturates a face, whereas the calculation is for its best site. The 12 chances that H₂ or CH₄ reacts at a collision with a metal were 1.6 decades off, too high in 12, which passes (rev-vdW-DF2 was 1.0 decades off, too high in 10, and passes). The 43 full layers' densities were 27% off, which misses. On metals the outcome was right for 42 of 43 molecules that react on heating, and 18 of 27 that leave whole, which misses. Another 5 of its slowest cases hadn't ended. No rate was checked for a precursor of Mo, Ru or Hf, on a native oxide, or for any precursor on a layer. Our H-terminated Ge(100) is taken to keep all its H, but a dimer's loss of H₂ costs only 1.3 eV on average in r²SCAN+rVV10. So a hot face has some bare dimers, whose reactions are left out, and can outweigh those that are given. The SiO₂ slab isn't in its lowest form. The values here count from the slab as it was prepared, unless they say otherwise.", "definitions": "Energies are electronic ones, in eV, with no zero-point term. A binding energy, a top and a reaction energy count from the surface and the molecule apart, and are negative where they lie lower. A reaction's top is its highest saddle, or what stands in for one, and its products may lie higher still. Its barrier is that top above the whole molecule's bound state, as it's given. No barrier was searched between that state and the gas or a path's start, so the desorption barrier is taken as the binding's size. A reaction's values are those of the site where its path was followed, and its product may lie lower at another. A table of the fastest reaction's rates takes each method's own fastest at each temperature. A star marks what is bound to the surface, and ·H a molecule or ligand that has taken up a hydrogen.", "rates": {"about": "Rates are by transition-state theory, from each named method's energies on r²SCAN+rVV10's structures, with a value for each temperature. The spread is the range of the methods' logarithms. rev-vdW-DF2 and optB88-vdW are close kin, so their agreement shows little. Gases are ideal, with their translation, rigid rotation, symmetry number and spin. Calculated vibrations are r²SCAN+rVV10's harmonic ones, of the whole molecule and of the surface's light atoms that it engages. A small imaginary one counts as real, and any under 50 cm⁻¹ is raised to that. Estimated vibrations come from a rule of ours, which turns a gas's rigid motions into soft vibrations and is fitted to calculated ones, so their prefactors are only typical ones. On 919 calculated states, most of them outside that fit, it misses the free energy's thermal part by 12% on average (about 13-fold in a rate at 280 °C), and by far more with bulky ligands, so it's shifted to match a like calculated state where there is one. Where H₂ meets a precursor's fragment, the estimate for a top or an added product is instead the median of the like calculated ones, which misses those by 7% on average. Every site is taken to cover 0.2 nm², to match the calculated one, to ignore its neighbours and to trap each molecule that strikes it while it's empty. Desorption follows from that by detailed balance. “At once” marks a constant over kT/h, about 10¹³ s⁻¹, where this theory fails and no spread is given. A reaction's rate is how fast an unreacted site is converted for good, if that were its only reaction. A product can fall back until its by-product leaves, or until a further step uses it up, which is assumed to take a second. Only the time that a site spends unreacted is counted, so a rate can exceed that step's. The rate includes the wait for a molecule, so it can't exceed the collisions, and methods that all reach that limit may still differ on the barrier. Tunnelling, other conformers and a weakly bound molecule's free gliding are left out, so the spread isn't the whole error. These are single steps on an ideal face, and not rates of growth.", "celsius": [250, 400, 550], "pressures_Pa": {"precursor": 10, "co-reactant": 100}}, "surfaces": {"H-terminated Ge": {"is": "Ge(100)-(2×1), with one H on each dimer atom", "slab's_band_edges_from_the_vacuum_eV": {"r²SCAN+rVV10": {"highest_filled": -4.93, "lowest_empty": -3.54}, "HSE06-D3(BJ)": {"highest_filled": -5.11, "lowest_empty": -3.32}}}, "SiO₂": {"is": "amorphous SiO₂ with 4.1 OH per nm²", "note": "This is one patch of 1.5 nm² of one glass, whose sites differ from each other and from other patches'. It has strained small rings, and hollows about 5 Å deep.", "slab's_band_edges_from_the_vacuum_eV": {"r²SCAN+rVV10": {"highest_filled": -8.15, "lowest_empty": -1.93}, "HSE06-D3(BJ)": {"highest_filled": -9.09, "lowest_empty": -1.75}}}}, "precursor_on_the_clean_surfaces": {"H-terminated Ge": {"cell": "1.28 nm², 80 atoms before the gas, 2×2 k-points and 540 eV", "doubts": ["Some of these results are doubtful; see the notes after them."], "whole_molecule": {"held_by": "no bond or hydrogen bond, going by distances", "shortest_distances_Å": {"its Mo to the face's H": 2.35}, "its_most_stretched_bond": "Mo–Cl, by 4%", "binding_energy_eV": {"r²SCAN+rVV10": -0.98, "rev-vdW-DF2": -0.92, "optB88-vdW": -1.13, "HSE06-D3(BJ)": -1.19, "spread": "0.27 eV (28%)"}, "vibrations": "calculated", "desorption": {"log10_prefactor_per_second_at_400_C": 15.9, "log10_rate_constant_per_second": {"r²SCAN+rVV10": [7.9, 9.7, 10.8], "rev-vdW-DF2": [8.4, 10.1, 11.2], "optB88-vdW": [6.4, 8.6, 9.9], "HSE06-D3(BJ)": [5.8, 8.1, 9.5], "spread": [2.6, 2.0, 1.7]}}}, "fastest_reaction_by_r²SCAN+rVV10_at_400_C": {"equation": "Ge–H* + MoOCl₄ → Ge–Cl* + MoHOCl₃", "sort": "a swap of its Cl for the hydrogen of the face's Ge–H", "lengths_at_its_top_Å": {"Ge–H, parting": 1.89, "Ge–Cl, forming": 2.36, "Mo–H, forming": 1.78}, "barrier_eV": {"r²SCAN+rVV10": 0.89, "rev-vdW-DF2": 0.78, "optB88-vdW": 0.8, "HSE06-D3(BJ)": 0.91, "spread": "0.13 eV (15%)"}, "top_eV": {"r²SCAN+rVV10": -0.09, "rev-vdW-DF2": -0.14, "optB88-vdW": -0.32, "HSE06-D3(BJ)": -0.28, "spread": "0.23 eV"}, "reaction_energy_with_the_by_product_in_the_gas_eV": {"r²SCAN+rVV10": -0.07, "rev-vdW-DF2": -0.09, "optB88-vdW": -0.11, "HSE06-D3(BJ)": -0.28, "spread": "0.21 eV"}, "desorption_barrier_of_the_by_product_eV": {"r²SCAN+rVV10": 0.41, "rev-vdW-DF2": 0.33, "optB88-vdW": 0.48, "HSE06-D3(BJ)": 0.57, "spread": "0.24 eV (59%)"}, "vibrations": "calculated", "log10_prefactor_per_second_at_400_C": 12.1}, "log10_rate_of_the_fastest_reaction_per_site_per_second": {"r²SCAN+rVV10": [0.0, 0.0, 0.0], "rev-vdW-DF2": [0.4, 0.3, 0.3], "optB88-vdW": [2.2, 1.7, 1.4], "HSE06-D3(BJ)": [2.2, 1.7, 1.5], "spread": [2.2, 1.7, 1.5]}, "other_reactions": [{"equation": "MoOCl₄ → MoOCl₃* + Cl*", "doubts": ["Some of these results are doubtful; see the notes after them."], "r²SCAN+rVV10": {"top_eV": -0.08, "reaction_energy_eV": -0.12}, "notes_on_the_results": {"doubts": ["At 400 °C its product mostly falls back.", "Its saddle is very loose, or another motion's."]}}, {"equation": "Ge–H* + MoOCl₄ → Ge–MoOCl₃* + HCl", "r²SCAN+rVV10": {"top_eV": 0.02, "reaction_energy_with_the_by_product_in_the_gas_eV": -0.23}}, {"equation": "Ge–H* + MoOCl₄ → Ge–(MoOCl₄·H)*", "doubts": ["Some of these results are doubtful; see the notes after them."], "r²SCAN+rVV10": {"top_eV": 0.07, "reaction_energy_eV": -0.16}, "notes_on_the_results": {"doubts": ["At 400 °C its product mostly falls back.", "A stretch of its way has no located saddle, and a higher one may lie there."]}}], "notes_on_the_results": {"doubts": ["In r²SCAN+rVV10 both the bound molecule and the face have gained spin, so an electron has probably moved between them, and the binding includes that.", "D3's coefficients for Mo switch near these structures, by a step of about 0.10 eV for each such atom, so HSE06-D3(BJ)'s values are less sure."]}}, "SiO₂": {"cell": "1.45 nm², 101 atoms before the gas, 1×1 k-points and 540 eV", "whole_molecule": {"held_by": "1 bond between its Mo and the face's O and 1 hydrogen bond between its Cl and the face's H", "shortest_distances_Å": {"its Mo to the face's O": 2.42, "its Cl to the face's H": 2.36}, "its_most_stretched_bond": "Mo–Cl, by 4%", "bader_charge_of_the_bound_molecule_e": -0.02, "binding_energy_eV": {"r²SCAN+rVV10": -0.96, "rev-vdW-DF2": -0.78, "optB88-vdW": -0.95, "HSE06-D3(BJ)": -0.97, "ωB97M-V": -0.99, "spread": "0.21 eV (22%)"}, "vibrations": "calculated", "desorption": {"log10_prefactor_per_second_at_400_C": 17.2, "log10_rate_constant_per_second": {"r²SCAN+rVV10": [9.2, 11.0, 12.1], "rev-vdW-DF2": [10.9, 12.3, 13.2], "optB88-vdW": [9.3, 11.0, 12.1], "HSE06-D3(BJ)": [9.0, 10.9, 12.0], "ωB97M-V": [8.9, 10.7, 11.9], "spread": [2.0, 1.6, 1.3]}}}, "fastest_reaction_by_r²SCAN+rVV10_at_400_C": {"equation": "O–H* + MoOCl₄ → O–MoOCl₃* + HCl", "doubts": ["Some of these results are doubtful; see the notes after them."], "sort": "exchange of its Cl with the face's O–H", "lengths_at_its_top_Å": {"O–Mo, forming": 3.18}, "barrier_eV": {"r²SCAN+rVV10": 0.66, "rev-vdW-DF2": 0.58, "optB88-vdW": 0.61, "HSE06-D3(BJ)": 0.63, "ωB97M-V": 0.68, "spread": "0.10 eV (15%)"}, "top_eV": {"r²SCAN+rVV10": -0.3, "rev-vdW-DF2": -0.2, "optB88-vdW": -0.33, "HSE06-D3(BJ)": -0.34, "ωB97M-V": -0.31, "spread": "0.14 eV (47%)"}, "reaction_energy_with_the_by_product_in_the_gas_eV": {"r²SCAN+rVV10": 0.03, "rev-vdW-DF2": 0.08, "optB88-vdW": -0.03, "HSE06-D3(BJ)": -0.04, "ωB97M-V": -0.06, "spread": "0.14 eV"}, "the_same_with_the_product_settled_to_a_lower_form_which_the_rates_do_not_use_eV": {"r²SCAN+rVV10": -0.5, "rev-vdW-DF2": -0.35, "optB88-vdW": -0.5, "HSE06-D3(BJ)": -0.54, "ωB97M-V": -0.63, "spread": "0.28 eV (56%)"}, "desorption_barrier_of_the_by_product_eV": {"r²SCAN+rVV10": 0.5, "rev-vdW-DF2": 0.4, "optB88-vdW": 0.44, "HSE06-D3(BJ)": 0.42, "ωB97M-V": 0.36, "spread": "0.14 eV (28%)"}, "vibrations": "calculated", "log10_prefactor_per_second_at_400_C": 13.0, "notes_on_the_results": {"doubts": ["Its top is that of an earlier step, on the one way that DFT traced back from its path's start, and another way might be lower."]}}, "log10_rate_of_the_fastest_reaction_per_site_per_second": {"r²SCAN+rVV10": [1.4, 1.0, 0.8], "rev-vdW-DF2": [0.5, 0.3, 0.2], "optB88-vdW": [1.8, 1.3, 1.0], "HSE06-D3(BJ)": [1.9, 1.4, 1.1], "ωB97M-V": [1.6, 1.1, 0.9], "spread": [1.4, 1.1, 0.9]}, "other_reactions": [{"equation": "O–H* + MoOCl₄ → O–MoCl₄(OH)*", "doubts": ["Some of these results are doubtful; see the notes after them."], "r²SCAN+rVV10": {"top_eV": -0.11, "reaction_energy_eV": -0.13}, "notes_on_the_results": {"doubts": ["At 400 °C its product mostly falls back.", "Its product is only a shoulder just past the saddle, and no settled form of it was found."]}}]}}, "co_reactant_on_what_the_precursor_leaves_at_250_C": {"SiO₂": {"the_fragment": "It's the product of O–H* + MoOCl₄ → O–MoOCl₃* + HCl. The fragment is taken as given. By r²SCAN+rVV10 at 250 °C and 10 Pa it forms at 10^1.4 s⁻¹ for each site. That first reaction has doubts of its own. An atom that is called the face's may be the fragment's.", "cell": "1.45 nm², 105 atoms before the gas, 1×1 k-points and 540 eV", "whole_molecule": {"held_by": "no bond or hydrogen bond, going by distances", "shortest_distances_Å": {"its H to the face's Cl": 3.47}, "bader_charge_of_the_bound_molecule_e": 0.0, "binding_energy_eV": {"r²SCAN+rVV10": -0.02, "rev-vdW-DF2": -0.02, "optB88-vdW": -0.03, "HSE06-D3(BJ)": -0.04, "ωB97M-V": -0.03, "spread": "0.02 eV"}, "vibrations": "calculated", "desorption": {"log10_prefactor_per_second_at_400_C": 11.1, "log10_rate_constant_per_second": {"r²SCAN+rVV10": [12.0, 11.8, 11.6], "rev-vdW-DF2": [11.9, 11.8, 11.6], "optB88-vdW": [11.9, 11.7, 11.6], "HSE06-D3(BJ)": [11.8, 11.7, 11.5], "ωB97M-V": [11.9, 11.7, 11.6], "spread": [0.2, 0.1, 0.1]}}}, "fastest_reaction_by_r²SCAN+rVV10_at_400_C": {"equation": "MoOCl₃* + H₂ → MoHOCl₂* + HCl", "sort": "transfer of its hydrogen to the fragment's Cl", "lengths_at_its_top_Å": {"H–H, parting": 0.79, "H–Cl, forming": 2.05, "Mo–H, forming": 2.06}, "barrier_eV": {"r²SCAN+rVV10": 1.24, "rev-vdW-DF2": 1.26, "optB88-vdW": 1.28, "HSE06-D3(BJ)": 1.26, "ωB97M-V": 1.21, "spread": "0.07 eV (6%)"}, "top_eV": {"r²SCAN+rVV10": 1.21, "rev-vdW-DF2": 1.24, "optB88-vdW": 1.25, "HSE06-D3(BJ)": 1.22, "ωB97M-V": 1.18, "spread": "0.07 eV (6%)"}, "reaction_energy_with_the_by_product_in_the_gas_eV": {"r²SCAN+rVV10": 1.04, "rev-vdW-DF2": 1.02, "optB88-vdW": 1.09, "HSE06-D3(BJ)": 0.84, "ωB97M-V": 0.74, "spread": "0.35 eV (34%)"}, "desorption_barrier_of_the_by_product_eV": {"r²SCAN+rVV10": 0.39, "rev-vdW-DF2": 0.35, "optB88-vdW": 0.45, "HSE06-D3(BJ)": 0.42, "ωB97M-V": 0.39, "spread": "0.10 eV (26%)"}, "vibrations": "calculated", "log10_prefactor_per_second_at_400_C": 8.9}, "log10_rate_of_the_fastest_reaction_per_site_per_second": {"r²SCAN+rVV10": [-8.8, -6.0, -4.2], "rev-vdW-DF2": [-9.0, -6.2, -4.3], "optB88-vdW": [-9.1, -6.2, -4.4], "HSE06-D3(BJ)": [-8.8, -6.0, -4.2], "ωB97M-V": [-8.5, -5.8, -4.0], "spread": [0.6, 0.4, 0.4]}, "other_reactions": [{"equation": "MoOCl₃* + H₂ → MoHCl₃(OH)*", "r²SCAN+rVV10": {"top_eV": 2.19, "reaction_energy_eV": 1.09}, "notes_on_the_results": {"doubts": ["At 400 °C its product mostly falls back."]}}]}}, "comparison": {"about": "These are calculated steps on ideal slabs, and no forecast of whether or where a film grows, even where the methods agree. A rule that we built on such steps called 22 of 50 published cases of selective deposition rightly (44%), where always saying “no selectivity” gets 25. What follows comes from the same states as the rates above. The precursor's uptake is how often an empty site gains it for at least a second. Where the bound molecule stays that long, every collision is assumed to count, less any that a calculated saddle before that state turns back. Otherwise it's the collisions times the chance of its likeliest reaction that leaves its central atom there. It has a range where a product can fall back or carry that atom off, or where the whole molecule, if it ignored its neighbours, would fill most sites but leaves within a second, as the further step that uses that state up takes a second or no time. Where r²SCAN+rVV10 has a by-product leave within that second, its calculated exit is the further step, and gives no range.", "log10_of_the_precursor's_uptake_on_H-terminated Ge_over_that_on_SiO₂": {"r²SCAN+rVV10": [-2.0, -1.5, -1.1], "rev-vdW-DF2": ["-1.3 to -0.1", -0.9, -0.6], "optB88-vdW": ["-1.3 to 0.4", "-0.9 to 0.4", "-0.6 to 0.4"], "HSE06-D3(BJ)": ["0.3 to 1.4", 0.4, 0.4], "spread": [3.4, 1.9, 1.5]}, "at_400_C": "By r²SCAN+rVV10, on H-terminated Ge the precursor is taken up by reacting (Ge–H* + MoOCl₄ → Ge–MoOCl₃* + HCl), at about 10^0 s⁻¹. On H-terminated Ge that reaction may have an easier way than the one that is given, so the rate may be too low. On H-terminated Ge every H is taken to stay, but some may leave as H₂ at this temperature, and the uptake at the freed atoms, which is left out, could be far faster and so overturn any lead of the other face's. On H-terminated Ge the precursor also reacts and leaves again (Ge–H* + MoOCl₄ → Ge–Cl* + MoHOCl₃), at about 10^0 s⁻¹, which doesn't deposit its central atom but changes the face. On SiO₂ the precursor is taken up by reacting (O–H* + MoOCl₄ → O–MoOCl₃* + HCl), at about 10^1 s⁻¹. On SiO₂ that reaction may have an easier way than the one that is given, so the rate may be too low. Its calculated uptake is at least tenfold faster on SiO₂ by r²SCAN+rVV10, but within tenfold on the two by rev-vdW-DF2, optB88-vdW and HSE06-D3(BJ). It's over 1 s⁻¹ on both by optB88-vdW and HSE06-D3(BJ)."}, "run_times": {"about": "Measured hours of all the calculations that this pair draws on, most of which other records share. A card is a GPU.", "programs": ["dft", "dft", "PET-MAD-S 1.6.0", "simple-dftd3 1.7"], "r²SCAN+rVV10": {"core_hours": 668.5}, "rev-vdW-DF2": {"core_hours": 40.76}, "optB88-vdW": {"core_hours": 40.33}, "HSE06-D3(BJ)": {"core_hours": 283.86, "card_hours": 0.06}, "ωB97M-V": {"core_hours": 15.48, "card_hours": 0.13}, "searches, and other runs": {"core_hours": 156.7, "card_hours": 0.17}}}